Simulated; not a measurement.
{"formula": "ScRh2Sn", "space_group": "I4/mmm", "property": "orbital make-up of the electronic states", "method": {"name": "r²SCAN, with Löwdin's projections of the states", "program": "our DFT code", "known_error": "In our tests on 61 crystals, our DFT code and VASP agreed within 0.05 eV on a centre and 1 point on a share nine times in ten, but another choice of orbitals often changes a share by 10 to 60% of itself, and typically moves a centre by 0.1 eV, or by 0.3 for an early metal's d and 0.7 for a metal's p."}, "notes": ["Our DFT code projects the states on free atoms' orbitals, made orthogonal by Löwdin's method, and our own script averages over energy, so counts and shares are approximate.", "A shell's centre is the mean energy of the middle 80% of its filled states, over all its element's atoms, and its marks are the means around their 10% and 90% points. Its count includes its share of the bonds, so a formally empty shell has one too.", "Energies are from the Fermi level, and states are counted down to −12 eV, or −17 for Sc 3d, Sn 5s and Sn 5p. A shell may have gaps between its marks, so its centre is a mean and needn't be a level. Weight in a distant band can pull a mark far out, and the centre too.", "Densities of states are of both spins, and are converged to about 5%, except beside narrow peaks and in dips. Those at the Fermi level are averaged over about 0.1 eV, so beside a steep edge they take in its tail.", "The rest of the states lies in shells that aren't named, such as most elements' outer s, or in no orbital, as between the atoms. Most metals' empty p shells aren't projected on, so their neighbours' counts and shares take in part of that weight.", "The d shell of Sc is wide enough to take in part of the neighbours' states, so its weight in the filled states and at the Fermi level can be too high.", "These states are calculated without spin–orbit coupling, which would split Sn 5p."], "values": {"filled_shells": {"Sc 3d": {"electrons_per_atom": 1.8, "centre_eV": -2.84, "lower_mark_eV": -5.9, "upper_mark_eV": -0.7}, "Rh 4d": {"electrons_per_atom": 8.5, "centre_eV": -2.86, "lower_mark_eV": -4.6, "upper_mark_eV": -1.5}, "Sn 5s": {"electrons_per_atom": 1.3, "centre_eV": -8.73, "lower_mark_eV": -9.7, "upper_mark_eV": -4.0}, "Sn 5p": {"electrons_per_atom": 2.8, "centre_eV": -4.07, "lower_mark_eV": -5.7, "upper_mark_eV": -1.1}}, "states_at_the_fermi_level_per_eV_per_atom": 0.3, "mean_states_per_eV_per_atom_in_ranges_from_the_fermi_level": {"−1.5 to 0 eV": 0.4, "−0.3 to 0 eV": 0.27, "0 to 0.3 eV": 0.36, "0 to 1.5 eV": 0.53}, "shares_at_the_fermi_level_percent": {"Rh 4d": 47, "Sc 3d": 23, "Sn 5p": 20, "Sn 5s": 1, "the rest": 8}, "states_at_the_fermi_level_per_eV_per_atom_of_its_element": {"Sc 3d": 0.27, "Rh 4d": 0.28, "Sn 5s": 0.017, "Sn 5p": 0.24}}, "structure": {"cell": {"a": 4.338, "c": 6.962}, "sites": [["Sc", "2a", 0, 0, 0], ["Rh", "4d", 0, 0.5, 0.25], ["Sn", "2b", 0, 0, 0.5]], "relaxed_in": "r²SCAN", "starting_structure": "a calculated one from the Open Quantum Materials Database"}, "ground_state": {"method": "r²SCAN", "program": "our DFT code", "energy_above_hull_meV_per_atom": 0, "magnetic_order": "none"}, "notes_on_the_results": {"notes": ["Within 1.5 eV of the Fermi level the density of states, per eV and atom and averaged over about 0.1 eV, is highest (0.93) at +0.55 eV. It stays above half of that from +0.28 to +1.23 eV. Within 1.5 eV of the Fermi level it is lowest (0.26) at −0.25 eV."]}, "run_times": {"this_property": ["Our DFT code, r²SCAN single point with density of states (4 atoms, 10×10×10 k-mesh, 19×19×19 k-mesh for the density of states): 30 s on 4 vCPUs (AMD EPYC)."]}}